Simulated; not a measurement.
{"formula": "BaPdAs2", "space_group": "Cmcm", "property": "electron–phonon coupling and superconductivity", "method": {"name": "An attempt at harmonic phonons and their coupling to the electrons by linear response in r²SCAN, without spin–orbit coupling", "program": "dft", "known_error": "In our tests, several metals that have been made had an imaginary phonon in PBEsol, and of the 48 that didn't, three had one in r²SCAN."}, "structure": {"cell": {"a": 4.727, "b": 17.349, "c": 4.608}, "sites": [["Ba", "4c", 0, 0.1055, 0.25], ["Pd", "4c", 0, 0.3126, 0.25], ["As", "4c", 0, 0.4619, 0.25], ["As", "4c", 0, 0.7498, 0.25]], "relaxed_in": "r²SCAN", "starting_structure": "a calculated one from the Materials Project"}, "values": {"electron_phonon_coupling_lambda": null, "superconducting_temperature_K": null}, "ground_state": {"method": "r²SCAN", "program": "dft", "energy_above_hull_meV_per_atom": 0, "magnetic_order": "none"}, "notes_on_the_results": {"notes": ["No value is given. Its phonons are real at the calculated wavevectors but come out imaginary between them, as they do in a crystal that is nearly unstable, or on a mesh that is too coarse. One such is 1.6i meV, which may be a real instability or the interpolation's fault. There were 3 runs, in which the phonons' mesh, the k-points and the Fermi surface's mesh stood for supercells of the following widths. At 11, 34 and 90 Å, some phonons came out imaginary between the calculated wavevectors. At 14, 28 and 111 Å, the same happened. At 17, 35 and 104 Å, the same happened. No larger mesh was tried, by our limits on a calculation's memory and time."]}, "run_times": {"this_property": ["r²SCAN single point, 2 runs (8 atoms): 7 s (48 k-points) and 26 s (512 k-points) on 4 vCPUs (AMD EPYC).", "r²SCAN relaxation, 2 runs (8 atoms): 12 s (224 k-points, 5 steps) and 15 s (512 k-points, 4 steps) on 16 vCPUs (AMD EPYC).", "r²SCAN DFPT electron–phonon coupling with its ground state, Boltzmann resistivity and Eliashberg equations, stopped early after an imaginary phonon, 2 runs (8 atoms): 45 min (243 k-points, 9-point q-mesh) and 54 min (120 k-points, 15-point q-mesh) on 60 vCPUs (Intel Xeon).", "r²SCAN DFPT electron–phonon coupling with its ground state, Boltzmann resistivity and Eliashberg equations, completed despite an imaginary phonon (8 atoms, 160 k-points, 20-point q-mesh, 4,320-point fine k- and q-mesh): 61 min on 60 vCPUs (Intel Xeon).", "Together these used 160 vCPU-hours."]}}